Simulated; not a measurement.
{"formula": "Pd2InSn", "space_group": "Pmmn", "property": "relaxed structure and formation energy", "method": {"name": "r²SCAN", "program": "dft", "known_error": "On alloys and other crystals with few anions or none in our tests, it missed measured formation enthalpies by 0.05 eV per atom and volumes by 1.5% on average. Its competing phases and elements may have used any of our builds. Put on one zero, their energies agreed within 0.13 meV per atom in nine of ten, but about one magnetic run in fifty ended in another state."}, "notes": ["The values with spin–orbit coupling rest on a further run, with no atom moved. All the others leave it out.", "The hull is built from a list of measured and predicted phases of these elements, in the same method. Most of those were relaxed by a learned potential and then loosely by DFT, which in a few left the potential's cell as it was.", "In our tests the cohesive energies of 22 transition metals missed by 0.4 eV per atom on average, and a compound carries its elements' errors in proportion.", "The states at the Fermi level are averaged over about 0.1 eV.", "The formation energy is relative to fcc Pd (ferromagnetic in r²SCAN, unlike the real metal; the moments lower that metal by about 10 meV per Pd atom), tetragonal In and grey Sn.", "r²SCAN puts grey tin, the reference for Sn, about 0.1 eV per atom too far below white tin, the metal (against the real difference in Mehl et al., arXiv:2010.07168). So a metal's formation energy can be about 0.1 eV too high for each Sn atom, as our fit to measured intermetallics also finds, with a wide scatter. That changes its energy above the hull only where elemental Sn is a competing phase."], "values": {"formation_energy_eV_per_atom": -0.492, "energy_above_hull_meV_per_atom": 46, "cohesive_energy_eV_per_atom": 3.96, "band_gap_eV": 0.0, "states_at_fermi_level_per_eV_per_atom": 0.46, "unenhanced_sommerfeld_coefficient_mJ_per_K2_per_mol_of_atoms": 1.08, "density_g_per_cm3": 9.19, "volume_Å3_per_atom": 20.17, "magnetic_order": "none", "formation_energy_with_spin_orbit_eV_per_atom": -0.489, "band_gap_with_spin_orbit_eV": 0.0, "states_at_fermi_level_with_spin_orbit_per_eV_per_atom": 0.46, "dimensions_of_bonding": 3, "is_polar": false, "nearest_neighbours_Å": {"Pd–Sn": 2.72, "Pd–In": 2.76}, "neighbours": {"Pd": "3 Sn at 2.72 Å, 3 In (1 at 2.76 and 2 at 2.77 Å) and 2 Pd at 2.79 Å", "In": "6 Pd (2 at 2.76 and 4 at 2.77 Å)", "Sn": "6 Pd at 2.72 Å [distorted trigonal prism]"}, "shortest_distances_of_other_pairs_Å": {"In–In": 3.63, "Sn–Sn": 3.65, "In–Sn": 3.69}, "lowest_mixture_of_other_formulas": [{"formula": "PdSn", "space_group": "Pnma", "share_of_atoms": 0.5, "formation_energy_eV_per_atom": -0.503, "structure_is_from": "the Materials Project"}, {"formula": "Pd13In9", "space_group": "P-3m1", "share_of_atoms": 0.262, "formation_energy_eV_per_atom": -0.588, "structure_is_by_analogy": true}, {"formula": "Pd2In3", "space_group": "P-3m1", "share_of_atoms": 0.238, "formation_energy_eV_per_atom": -0.556, "structure_is_from": "the Materials Project"}], "energy_above_that_mixture_meV_per_atom": 46}, "structure": {"origin_choice": 2, "cell": {"a": 4.049, "b": 5.583, "c": 7.136}, "sites": [["Pd", "4e", 0.25, 0.5002, 0.2443], ["In", "2a", 0.25, 0.25, 0.5783], ["Sn", "2b", 0.25, 0.75, 0.9173]], "relaxed_in": "r²SCAN", "before_relaxation": {"source": "a calculated one from the Alexandria database", "space_group": "P2_1/m", "cell": {"a": 4.072, "b": 5.642, "c": 7.219, "beta": 91.4}, "sites": [["Pd", "4f", 0.2497, 0.0001, 0.2441], ["In", "2e", 0.7579, 0.25, 0.4226], ["Sn", "2e", 0.2574, 0.25, 0.9186]]}}, "notes_on_the_results": {"notes": ["DFT reaches this structure both by itself and after a learned potential has taken the relaxation's first steps. No distortion of lower symmetry was looked for, except any that an order of spins or orbitals brings, so the crystal may be unstable against one.", "The crystal's relaxation began in space group P2_1/m with 8 atoms in the primitive cell, and ended within 0.03 Å of the higher symmetry of space group Pmmn.", "Another structure of this formula, one from Alexandria in space group P2_1/c, lies 22 meV per atom below the crystal. That structure has a formation energy of −0.514 eV per atom and 18.9 Å³ per atom, and is listed with 16 atoms in its primitive cell. On its own mesh of k-points, that structure's gap is zero in r²SCAN.", "No lower state came from starting with parallel spins."]}, "run_times": {"relaxation_and_ground_state": ["The learned potential PET-MAD, first guess at the structure, which DFT may not use (8 atoms): 10 s on 4 vCPUs (Intel Xeon).", "r²SCAN single point, 5 runs (8 atoms): from 10 s (60 k-points, spin-polarised) to 42 s (200 k-points, spin-polarised, light settings) on 4 vCPUs (Intel Xeon), summing to 97 s.", "r²SCAN relaxation, 3 runs (8 atoms): from 12 s to 37 s (both of those: 240 k-points, 8 steps) on 16 vCPUs, summing to 68 s.", "r²SCAN relaxation (8 atoms, 90 k-points, 6 steps): 16 s on 4 vCPUs (Intel Xeon).", "r²SCAN single point with band energies (8 atoms, 280 k-points, bands at 391 k-points): 20 s on 16 vCPUs (Intel Xeon).", "r²SCAN single point with density of states (8 atoms, 120 k-points, 960-point k-mesh for the density of states): 10 s on 16 vCPUs (AMD EPYC).", "r²SCAN+SOC single point with density of states (8 atoms, 120 k-points, 960-point k-mesh for the density of states): 46 s on 16 vCPUs (Intel Xeon).", "Together these used 47 vCPU-minutes."]}}